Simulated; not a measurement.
{"formula": "AlVO4", "space_group": "P-1", "property": "point defect", "of": {"defect": "V on Al's site", "site": ["Al", "2i", 0.2509, 0.8003, 0.0918]}, "method": {"name": "HSE06 supercell at one k-point, with the atoms held where r²SCAN left them after a search in PBEsol, and corrected for its size", "program": "VASP 6.6.1, with our DFT code for the band gap and the permittivities, and pydefect 0.10.1 for the correction", "known_error": "This sort of defect wasn't checked systematically, but donors' levels deeper than 0.1 eV were 0.3 eV from measured ones on average, and anion vacancies' 0.5 eV."}, "notes": ["Where V has a partly filled d or f shell, its levels are less sure, since its structures and spins are r²SCAN's, and a hybrid too can misplace such a shell.", "Only the nearest neighbours are listed, so longer bonds may be left out.", "In such a compound of V, HSE06's gap may be too wide as well as too narrow, and the levels' depths err with it.", "The remaining notes are on the crystal's structure and ground state.", "In our tests on thirteen oxides of pentavalent V, the gap in r²SCAN was from 13% narrower than the measured one to 30% wider, and more often wider."], "caution": "Some of these results are doubtful; see the notes after them.", "values": {"host_band_gap_eV": 4.72, "stable_charges": [2, 1, 0, -1], "transition_levels": [{"charges": "+2/+1", "above_valence_band_eV": 0.95, "below_conduction_band_eV": 3.76}, {"charges": "+1/0", "above_valence_band_eV": 2.28, "below_conduction_band_eV": 2.43}, {"charges": "0/-1", "above_valence_band_eV": 3.89, "below_conduction_band_eV": 0.83}]}, "structure": {"cell": {"a": 6.523, "b": 7.744, "c": 9.12, "alpha": 96.21, "beta": 107.21, "gamma": 101.43}, "sites": [["Al", "2i", 0.0372, 0.1926, 0.4924], ["Al", "2i", 0.2509, 0.8003, 0.0918], ["Al", "2i", 0.4609, 0.383, 0.7101], ["V", "2i", 0.0029, 0.4963, 0.7552], ["V", "2i", 0.196, 0.1002, 0.8438], ["V", "2i", 0.4831, 0.1997, 0.3751], ["O", "2i", 0.0426, 0.2007, 0.9255], ["O", "2i", 0.0492, 0.0233, 0.6427], ["O", "2i", 0.0492, 0.349, 0.3522], ["O", "2i", 0.1553, 0.3684, 0.6741], ["O", "2i", 0.1594, 0.5976, 0.9319], ["O", "2i", 0.2486, 0.6353, 0.2365], ["O", "2i", 0.2529, 0.7972, 0.5326], ["O", "2i", 0.2577, 0.935, 0.9342], ["O", "2i", 0.3546, 0.2267, 0.5239], ["O", "2i", 0.3582, 0.0093, 0.246], ["O", "2i", 0.4562, 0.2427, 0.8612], ["O", "2i", 0.4778, 0.3818, 0.2852]], "relaxed_in": "r²SCAN", "starting_structure": "a calculated one from the Materials Project"}, "ground_state": {"method": "r²SCAN", "program": "our DFT code", "energy_above_hull_meV_per_atom": 0, "magnetic_order": "none"}, "notes_on_the_results": {"notes": ["Charges from +2 to −4 were calculated, in a supercell of 108 atoms whose images lie 10.7 Å apart. There, at one mean-value k-point, away from Γ, VASP relaxed 36 defect structures with PBEsol, and then, with r²SCAN, the best at each charge that the defect held. A relaxation stops, often at its first step in the second functional, once it is predicted to gain under 4 meV more in the first or 8 meV in the second, and that gain is counted. One that runs out of steps may have up to 50 meV left. The size correction (after Kumagai and Oba) uses a static permittivity of 7.8 to 9.4 by axis. Of three sites it is on the one that is lowest at a charge of +2, by 0.22 and 0.27 eV in PBEsol. Its other charges were started only there, and on another site its levels may differ.", "VASP then ran HSE06 on four of the defect's structures and on the perfect cell, with the atoms held. Those are the states that were stable in r²SCAN or might become so, and the hybrid hasn't tested any other charge. The valence-band top is the perfect cell's highest level, moved by r²SCAN's step from its k-point to the true top, and the gap of 4.7 eV is HSE06's by our DFT code.", "As the Fermi level rises through the gap, the defect's charge goes from +2 to +1, then 0, then −1. (+2/+1) lies 0.95 eV above the valence-band top and 3.76 eV below the conduction-band bottom. (+1/0) lies 2.28 eV above the valence-band top and 2.43 eV below the conduction-band bottom. (0/−1) lies 3.89 eV above the valence-band top and 0.83 eV below the conduction-band bottom.", "Counting from the valence-band top, the study from r²SCAN's energies, in the same gap, has (+2/+1) at 1.52 eV; (+1/0) at 2.51 eV; (0/−1) at 3.57 eV.", "At a charge of +2, it has 6 O at 1.77 to 1.98 Å, where Al had 6 O at 1.87 to 1.93 Å. At a charge of +1, with one unpaired electron and 83% of the atoms' spin on one V, it has 6 O at 1.83 to 2.00 Å, where Al had 6 O at 1.87 to 1.93 Å. At a charge of 0, with two unpaired electrons and 75% of the atoms' spin on one V, it has 6 O at 1.89 to 2.03 Å, where Al had 6 O at 1.87 to 1.93 Å. At a charge of −1, with three unpaired electrons and 53% of the atoms' spin on one V, it has 6 O at 1.88 to 2.06 Å, where Al had 6 O at 1.87 to 1.93 Å.", "At a charge of +2, HSE06 leaves a force of 1.1 eV/Å, net of any in the perfect cell, on an atom, so that state might gain up to some tenths of an eV by relaxing."]}, "run_times": {"this_property": ["Our DFT code, r²SCAN single point (36 atoms, 24 k-points): 8 s on 16 vCPUs (AMD EPYC).", "Our DFT code, HSE06 single point with band energies (36 atoms, 12 k-points, bands at 4 k-points): 3.2 min on 16 vCPUs (AMD EPYC).", "Our DFT code, r²SCAN single point with band energies (36 atoms, 60 k-points, bands at 4 k-points): 13 s on 16 vCPUs (AMD EPYC).", "Our DFT code, r²SCAN DFPT Γ-point phonons, permittivity and Born charges with their ground state (36 atoms, 24 k-points, further k-points of its own for the field's response): 1.7 min on 16 vCPUs (AMD EPYC).", "pydefect, finite-size charge corrections, 37 runs: 2 to 3 s each on 4 vCPUs, summing to 81 s.", "Its runs, timed or not, include those on the perfect crystal, and the semilocal search for the defect's structures."]}}